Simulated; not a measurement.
{"formula": "C9H13N3O4", "space_group": "P-1", "property": "refractive index and optical absorption", "method": {"name": "r²SCAN+rVV10 by independent particles, moved to HSE06's gap, without excitons, local fields, phonons or spin–orbit coupling", "program": "dft", "known_error": "In our tests on three crystals of molecules or rare-gas atoms the refractive index was 6 to 9% too high, partly because their relaxed cells are denser than the measured ones."}, "notes": ["Local fields, which are strong in a molecule or a molecular ion, would lower the index most along its bonds, and can halve the birefringence, though they hardly changed a carbonate's.", "The onsets rest on HSE06's gap, which is too narrow in such crystals, and leave out excitons, which lower a real edge and so take back much of that error, or reverse it. In our two tests, that gap lay 0.3 and 0.4 eV above the measured edge of absorption.", "The remaining notes are on the crystal's structure and ground state.", "In a crystal of molecules, the gap in r²SCAN+rVV10 was typically 35 to 45% narrower than by G₀W₀ in our tests."], "caution": "The crystal's structure or ground state is in some doubt; see the notes after the results.", "structure": {"cell": {"a": 3.818, "b": 9.772, "c": 13.571, "alpha": 85.68, "beta": 84.97, "gamma": 82.84}, "sites": [["C", "2i", 0.0381, 0.2117, 0.3643], ["C", "2i", 0.0387, 0.7837, 0.7347], ["C", "2i", 0.0701, 0.6163, 0.1032], ["C", "2i", 0.0567, 0.103, 0.1026], ["C", "2i", 0.1197, 0.2801, 0.8264], ["C", "2i", 0.1001, 0.6728, 0.5717], ["C", "2i", 0.1102, 0.1096, 0.2088], ["C", "2i", 0.2852, 0.4897, 0.1471], ["C", "2i", 0.3797, 0.0025, 0.3497], ["H", "2i", 0.1221, 0.3748, 0.4508], ["H", "2i", -0.0265, 0.0033, 0.0897], ["H", "2i", 0.1116, 0.4133, 0.947], ["H", "2i", 0.1403, 0.8128, 0.9198], ["H", "2i", 0.2083, 0.6987, 0.7674], ["H", "2i", 0.2603, 0.6711, 0.055], ["H", "2i", 0.2407, 0.7127, 0.504], ["H", "2i", 0.219, 0.5836, 0.265], ["H", "2i", 0.3026, 0.1142, 0.0566], ["H", "2i", 0.284, 0.1773, 0.6571], ["H", "2i", 0.2725, 0.5943, 0.6113], ["H", "2i", 0.3525, 0.1018, 0.54], ["H", "2i", 0.4447, 0.922, 0.2097], ["O", "2i", 0.0364, 0.2891, 0.7371], ["O", "2i", 0.3446, 0.1889, 0.8611], ["O", "2i", 0.3593, 0.4937, 0.2405], ["O", "2i", 0.3966, 0.391, 0.0991], ["N", "2i", 0.2413, 0.1059, 0.406], ["N", "2i", 0.3167, 0.004, 0.2525], ["N", "2i", 0.4165, 0.1042, 0.6118]], "relaxed_in": "r²SCAN+rVV10", "starting_structure": "a measured one from the Crystallography Open Database"}, "values": {"refractive_index_at_long_wavelengths": 1.68, "electronic_permittivity": 2.81, "refractive_index_at_589_nm": 1.71, "refractive_index_at_589_nm_by_polarisation": {"at 33° from a": 1.48, "at 51° from b": 1.81, "at 29° from c": 1.81}, "birefringence_at_long_wavelengths": 0.304, "birefringence_at_589_nm": 0.329, "abbe_number": 30, "onset_of_direct_absorption_at_1_per_μm_eV": 4.32, "onset_above_band_gap_eV": 0.28, "onset_of_direct_absorption_at_10_per_μm_eV": 4.41, "direct_absorption_at_589_nm_per_μm": 0, "efficiency_of_an_ideal_solar_cell_0.5_μm_thick_by_direct_absorption_percent": 0.0}, "ground_state": {"method": "r²SCAN+rVV10", "program": "dft", "energy_above_hull_meV_per_atom": 128, "magnetic_order": "none"}, "notes_on_the_results": {"notes": ["Every transition is moved up by 0.94 eV, which makes the least direct gap 4.31 eV, as in HSE06. The band gap in HSE06 is 4.04 eV, and without phonons nothing is absorbed between the two.", "The transition across r²SCAN+rVV10's least direct gap, at Γ, is weak: its Kane energy 2|p|²/m is 0.11 eV, as a mean over polarisations. The first transition at that point whose mean Kane energy is 1 eV or more lies 0.41 eV higher. But absorption is strong just above that gap, so the transition across the least direct gap doesn't describe the edge.", "Some polarisation reaches 1 per μm at 4.31 eV, and each has done so by 5.26 eV. But they don't all reach it at once until 5.51 eV.", "Up to 11 eV, the mean ε₂, smoothed by 0.1 eV, has 5 peaks, of which the lowest in energy and the most prominent are 1.7 at 4.7 eV, 2.4 at 6.0 eV, 2.4 at 6.8 eV and 3.2 at 8.0 eV.", "The remaining notes are on the crystal's structure and ground state.", "Its volume ends 8% smaller and its cell's a ends 7% shorter than in the measured structure from which it began. The calculation leaves out thermal and zero-point expansion."]}, "run_times": {"this_property": ["HSE06 single point with band energies (58 atoms, 12 k-points, bands at 5 k-points): 29 s on 16 vCPUs (Intel Xeon).", "r²SCAN+rVV10 single point with independent-particle optics (58 atoms, 40 k-points, 217 bands, k·p interpolation between the k-points): 73 s on 16 vCPUs (Intel Xeon).", "r²SCAN+rVV10 single point with independent-particle optics (58 atoms, 40 k-points, 1 k-point for the optics, 78 empty bands): 42 s on 16 vCPUs (Intel Xeon).", "Together these used 38 vCPU-minutes."]}}